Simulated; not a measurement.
{"formula": "Y2CoNi3Ga4", "space_group": "P-4m2", "property": "Bader charges", "method": {"name": "r²SCAN, with Bader's analysis of the density", "program": "our DFT code", "known_error": "In our tests on over 100 crystals, our DFT code's and VASP's mean charges of an element differed by 0.01 e in the median, and by about 0.3 e at most, in perchlorates, where our DFT code's match a calculation with all the electrons."}, "notes": ["Sites are numbered by element in the order of the structure's list, and are given only where an element's atoms differ by 0.05 e or more.", "A Bader charge is not an oxidation state: in a salt it's usually smaller, and in an alloy it also counts how the atoms share the space.", "Our own script averages the atoms' charges, and gives any maximum of the density on a bond between two like atoms of a non-metal or metalloid to those atoms.", "Electrons between the atoms, as in an electride, count as an atom's unless the density has a maximum there.", "The remaining notes are on the crystal's structure and ground state.", "r²SCAN puts the magnetic metals Cr, Fe and Co too low in energy beside many of their compounds, so one that has been made can seem unstable, most of all where that element is among its competing phases.", "r²SCAN can give a metal moments that are too large, or that the real one lacks, and can choose the wrong order."], "structure": {"cell": {"a": 4.114, "c": 9.483}, "sites": [["Y", "2g", 0, 0.5, 0.242], ["Co", "1a", 0, 0, 0], ["Ni", "1b", 0.5, 0.5, 0], ["Ni", "2g", 0, 0.5, 0.629], ["Ga", "1c", 0.5, 0.5, 0.5], ["Ga", "1d", 0, 0, 0.5], ["Ga", "2g", 0, 0.5, 0.8755]], "relaxed_in": "r²SCAN", "starting_structure": "a calculated one from the Alexandria database"}, "values": {"mean_charges_e": {"Y": 1.75, "Co": -0.46, "Ni": -0.76, "Ga": -0.19}, "charges_of_unlike_sites_e": {"Ni1": -0.62, "Ni2": -0.82, "Ga1": -0.1, "Ga2": -0.09, "Ga3": -0.3}, "mean_basin_volumes_Å3": {"Y": 15.3, "Co": 15.3, "Ni": 16.3, "Ga": 16.4}}, "ground_state": {"method": "r²SCAN", "program": "our DFT code", "energy_above_hull_meV_per_atom": 44, "magnetic_order": "antiferromagnetic"}, "run_times": {"this_property": ["Our DFT code, r²SCAN single point with Bader charges (40 atoms, 144 k-points, spin-polarised): 7.3 min on 16 vCPUs (AMD EPYC)."]}}